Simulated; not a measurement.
{"material": "amorphous Ga₀.₆Si₀.₄O₁.₇ on GaN", "family": "amorphous insulators on GaN and silicon carbide", "design": {"channel": "GaN", "host": "Ga", "guest": "Si", "share": 0.4, "nitrogen": 0}, "what": "one periodic stack of amorphous Ga₀.₆Si₀.₄O₁.₇ and GaN(0001), with two interfaces", "formula": "Ga148H18N120O89Si19", "method": "Quenched from the melt with the learned potential PET-MAD, and partly relaxed in r²SCAN with the channel's inner planes held. The barriers use this stack's line-up, HSE06 edges for the channel, and dielectric-dependent PBE0 edges for the vibrating glass. The channel is two mirrored halves, whose backs are capped with hydrogen and face each other across a gap.", "check_against_measurements": {"summary": "Barriers for holes were compared with 18 photoemission values from three groups, mostly of simple oxides on GaN. A change of insulator within one group's values was 0.63 eV off, against 1.03 eV for predicting no change, but among the metal oxides alone it was hardly better than predicting no change. Barriers for electrons failed the same check (1.6 eV off, no better than no change), and oxynitrides, the interface's own dipole and the other properties are unchecked.", "properties": {"barrier for holes": {"bar": "missed, with an error in a change of 0.63 eV, where 0.5 was allowed and predicting no change gives 1.03", "least_change_taken_as_resolved": "0.65 eV"}}, "failed": {"barrier for electrons": "an error in a change of 1.63 eV, against a bar of 0.50 and 1.60 for predicting no change"}}, "known_limit": "Against 12 measured cases on GaN and SiC, ten of this method's conduction edges were within about 0.8 eV, as often high as low. MgO's was about 3 eV too low, and that of an oxide of Al and Ti 1.5 eV too high. So a change in the barrier for electrons between insulators was no better than predicting none.", "caveats": ["By our own rule, a cell is partly crystallised if its cations' strongest Bragg peak is over half a perfect crystal's. Glassy ones have 0.15 to 0.4 of it, and some lie between.", "The hybrid's gaps of these glasses can miss those of real films by about 2 eV either way. Silica's is 9.9 eV against a measured 8.9 (Afanas'ev and Stesmans, 2000), and MgO's barriers on GaN are 2.3 eV for holes and 0.1 for electrons, against a measured 1.2 and 2.8 (Supardan and colleagues, 2019)."], "against_photoemission": "This very pair wasn't compared. In the check's Ga₂O₃ on GaN, the insulator's conduction edge over the channel's valence edge is 0.38 eV below one group's measured value, and the barrier for holes is within 0.1 eV of one group's measured value. This design may miss by another amount.", "quench_ps": 13.8, "partly_crystallised": false, "strongest_bragg_peak_of_the_cations": 0.221, "barriers_ev": {"electrons": 1.849, "holes": 1.383}, "r2scan_gap_at_one_k_point_ev": 2.117, "largest_force_left_ev_angstrom": 0.096, "structure_from_learned_potential": {"lattice_angstrom": [[9.567, 5.524, 0.0], [-9.567, 5.524, 0.0], [0.0, 0.0, 48.761]], "sites_fractional": [["Ga", 0.006, 0.4989, 0.5751], ["Ga", 0.1726, 0.829, 0.5753], ["Ga", 0.0092, 0.9994, 0.5776], ["Ga", 0.1677, 0.3323, 0.5759], ["Ga", 0.3393, 0.6627, 0.5721], ["Ga", 0.3379, 0.1643, 0.5759], ["Ga", 0.5034, 0.4961, 0.5742], ["Ga", 0.6789, 0.8294, 0.5737], ["Ga", 0.5056, 0.9908, 0.5771], ["Ga", 0.6707, 0.3343, 0.5758], ["Ga", 0.8402, 0.665, 0.5741], ["Ga", 0.8467, 0.1681, 0.5757], ["N", 0.1726, 0.6639, 0.5611], ["N", 0.3425, 0.9998, 0.5631], ["N", 0.1702, 0.1652, 0.5638], ["N", 0.337, 0.4947, 0.5611], ["N", 0.5097, 0.8295, 0.5614], ["N", 0.502, 0.3289, 0.5623], ["N", 0.6705, 0.6597, 0.5616], ["N", 0.8436, 0.9987, 0.562], ["N", 0.6725, 0.1642, 0.5651], ["N", 0.837, 0.4974, 0.5616], ["N", 0.0071, 0.8348, 0.5625], ["N", 0.0067, 0.3346, 0.5612], ["Ga", 0.1666, 0.6661, 0.5217], ["Ga", 0.3348, 0.0, 0.5228], ["Ga", 0.1665, 0.1662, 0.5229], ["Ga", 0.3333, 0.4987, 0.5216], ["Ga", 0.5015, 0.8334, 0.5218], ["Ga", 0.5001, 0.3325, 0.5222], ["Ga", 0.667, 0.6656, 0.5217], ["Ga", 0.8355, 0.0003, 0.5222], ["Ga", 0.6675, 0.1662, 0.5233], ["Ga", 0.8338, 0.4996, 0.522], ["Ga", 0.0011, 0.8343, 0.5224], ["Ga", 0.0011, 0.3339, 0.5219], ["N", 0.0, 0.5, 0.509], ["N", 0.1667, 0.8333, 0.509], ["N", 0.0, 0.0, 0.509], ["N", 0.1667, 0.3333, 0.509], ["N", 0.3333, 0.6667, 0.509], ["N", 0.3333, 0.1667, 0.509], ["N", 0.5, 0.5, 0.509], ["N", 0.6667, 0.8333, 0.509], ["N", 0.5, 0.0, 0.509], ["N", 0.6667, 0.3333, 0.509], ["N", 0.8333, 0.6667, 0.509], ["N", 0.8333, 0.1667, 0.509], ["Ga", 0.0, 0.5, 0.4689], ["Ga", 0.1667, 0.8333, 0.4689], ["Ga", 0.0, 0.0, 0.4689], ["Ga", 0.1667, 0.3333, 0.4689], ["Ga", 0.3333, 0.6667, 0.4689], ["Ga", 0.3333, 0.1667, 0.4689], ["Ga", 0.5, 0.5, 0.4689], ["Ga", 0.6667, 0.8333, 0.4689], ["Ga", 0.5, 0.0, 0.4689], ["Ga", 0.6667, 0.3333, 0.4689], ["Ga", 0.8333, 0.6667, 0.4689], ["Ga", 0.8333, 0.1667, 0.4689], ["N", 0.1667, 0.6667, 0.4558], ["N", 0.3333, 1.0, 0.4558], ["N", 0.1667, 0.1667, 0.4558], ["N", 0.3333, 0.5, 0.4558], ["N", 0.5, 0.8333, 0.4558], ["N", 0.5, 0.3333, 0.4558], ["N", 0.6667, 0.6667, 0.4558], ["N", 0.8333, 1.0, 0.4558], ["N", 0.6667, 0.1667, 0.4558], ["N", 0.8333, 0.5, 0.4558], ["N", 0.0, 0.8333, 0.4558], ["N", 1.0, 0.3333, 0.4558], ["Ga", 0.1667, 0.6667, 0.4156], ["Ga", 0.3333, 1.0, 0.4156], ["Ga", 0.1667, 0.1667, 0.4156], ["Ga", 0.3333, 0.5, 0.4156], ["Ga", 0.5, 0.8333, 0.4156], ["Ga", 0.5, 0.3333, 0.4156], ["Ga", 0.6667, 0.6667, 0.4156], ["Ga", 0.8333, 1.0, 0.4156], ["Ga", 0.6667, 0.1667, 0.4156], ["Ga", 0.8333, 0.5, 0.4156], ["Ga", 0.0, 0.8333, 0.4156], ["Ga", 1.0, 0.3333, 0.4156], ["N", 0.0, 0.5, 0.4025], ["N", 0.1667, 0.8333, 0.4025], ["N", 0.0, 0.0, 0.4025], ["N", 0.1667, 0.3333, 0.4025], ["N", 0.3333, 0.6667, 0.4025], ["N", 0.3333, 0.1667, 0.4025], ["N", 0.5, 0.5, 0.4025], ["N", 0.6667, 0.8333, 0.4025], ["N", 0.5, 0.0, 0.4025], ["N", 0.6667, 0.3333, 0.4025], ["N", 0.8333, 0.6667, 0.4025], ["N", 0.8333, 0.1667, 0.4025], ["Ga", 0.0, 0.5, 0.3624], ["Ga", 0.1667, 0.8333, 0.3624], ["Ga", 0.0, 0.0, 0.3624], ["Ga", 0.1667, 0.3333, 0.3624], ["Ga", 0.3333, 0.6667, 0.3624], ["Ga", 0.3333, 0.1667, 0.3624], ["Ga", 0.5, 0.5, 0.3624], ["Ga", 0.6667, 0.8333, 0.3624], ["Ga", 0.5, 0.0, 0.3624], ["Ga", 0.6667, 0.3333, 0.3624], ["Ga", 0.8333, 0.6667, 0.3624], ["Ga", 0.8333, 0.1667, 0.3624], ["N", 0.1667, 0.6667, 0.3492], ["N", 0.3333, 1.0, 0.3492], ["N", 0.1667, 0.1667, 0.3492], ["N", 0.3333, 0.5, 0.3492], ["N", 0.5, 0.8333, 0.3492], ["N", 0.5, 0.3333, 0.3492], ["N", 0.6667, 0.6667, 0.3492], ["N", 0.8333, 1.0, 0.3492], ["N", 0.6667, 0.1667, 0.3492], ["N", 0.8333, 0.5, 0.3492], ["N", 0.0, 0.8333, 0.3492], ["N", 1.0, 0.3333, 0.3492], ["H", 0.3333, 1.0, 0.3283], ["H", 0.1667, 0.1667, 0.3283], ["H", 0.3333, 0.5, 0.3283], ["H", 0.5, 0.8333, 0.3283], ["H", 0.6667, 0.6667, 0.3283], ["H", 0.6667, 0.1667, 0.3283], ["H", 0.8333, 0.5, 0.3283], ["H", 0.0, 0.8333, 0.3283], ["H", 1.0, 0.3333, 0.3283], ["Ga", 0.9964, 0.5018, 0.0018], ["Ga", 0.1647, 0.8331, 0.0009], ["Ga", 0.9912, 0.9957, 0.0029], ["Ga", 0.1643, 0.3289, 0.0021], ["Ga", 0.3244, 0.6523, 0.9978], ["Ga", 0.3254, 0.1636, 0.0021], ["Ga", 0.5049, 0.5007, 0.0008], ["Ga", 0.6606, 0.84, 0.9972], ["Ga", 0.4931, 0.9972, 0.0007], ["Ga", 0.665, 0.3296, 0.0004], ["Ga", 0.8316, 0.6667, 0.0001], ["Ga", 0.8299, 0.1653, 0.9991], ["N", 0.1663, 0.6657, 0.013], ["N", 0.3286, 0.9991, 0.0138], ["N", 0.161, 0.1634, 0.015], ["N", 0.3344, 0.4939, 0.0133], ["N", 0.487, 0.825, 0.012], ["N", 0.4964, 0.3279, 0.0132], ["N", 0.6684, 0.6754, 0.0123], ["N", 0.8264, 0.0006, 0.0136], ["N", 0.6637, 0.1634, 0.0132], ["N", 0.8288, 0.4998, 0.0142], ["N", 0.9964, 0.83, 0.0135], ["N", 0.9976, 0.3327, 0.0124], ["Ga", 0.1678, 0.6669, 0.0531], ["Ga", 0.3331, 0.9998, 0.0537], ["Ga", 0.1663, 0.1665, 0.0544], ["Ga", 0.3342, 0.5, 0.0533], ["Ga", 0.4982, 0.8315, 0.0523], ["Ga", 0.4999, 0.3328, 0.0533], ["Ga", 0.6677, 0.6692, 0.0527], ["Ga", 0.8312, 0.9998, 0.0533], ["Ga", 0.6666, 0.1664, 0.0532], ["Ga", 0.8326, 0.5003, 0.0537], ["Ga", 0.9994, 0.8322, 0.0536], ["Ga", 0.999, 0.3326, 0.0532], ["N", 0.0, 0.5, 0.0664], ["N", 0.1667, 0.8333, 0.0664], ["N", 0.0, 0.0, 0.0664], ["N", 0.1667, 0.3333, 0.0664], ["N", 0.3333, 0.6667, 0.0664], ["N", 0.3333, 0.1667, 0.0664], ["N", 0.5, 0.5, 0.0664], ["N", 0.6667, 0.8333, 0.0664], ["N", 0.5, 0.0, 0.0664], ["N", 0.6667, 0.3333, 0.0664], ["N", 0.8333, 0.6667, 0.0664], ["N", 0.8333, 0.1667, 0.0664], ["Ga", 0.0, 0.5, 0.1065], ["Ga", 0.1667, 0.8333, 0.1065], ["Ga", 0.0, 0.0, 0.1065], ["Ga", 0.1667, 0.3333, 0.1065], ["Ga", 0.3333, 0.6667, 0.1065], ["Ga", 0.3333, 0.1667, 0.1065], ["Ga", 0.5, 0.5, 0.1065], ["Ga", 0.6667, 0.8333, 0.1065], ["Ga", 0.5, 0.0, 0.1065], ["Ga", 0.6667, 0.3333, 0.1065], ["Ga", 0.8333, 0.6667, 0.1065], ["Ga", 0.8333, 0.1667, 0.1065], ["N", 0.1667, 0.6667, 0.1197], ["N", 0.3333, 1.0, 0.1197], ["N", 0.1667, 0.1667, 0.1197], ["N", 0.3333, 0.5, 0.1197], ["N", 0.5, 0.8333, 0.1197], ["N", 0.5, 0.3333, 0.1197], ["N", 0.6667, 0.6667, 0.1197], ["N", 0.8333, 1.0, 0.1197], ["N", 0.6667, 0.1667, 0.1197], ["N", 0.8333, 0.5, 0.1197], ["N", 0.0, 0.8333, 0.1197], ["N", 1.0, 0.3333, 0.1197], ["Ga", 0.1667, 0.6667, 0.1598], ["Ga", 0.3333, 1.0, 0.1598], ["Ga", 0.1667, 0.1667, 0.1598], ["Ga", 0.3333, 0.5, 0.1598], ["Ga", 0.5, 0.8333, 0.1598], ["Ga", 0.5, 0.3333, 0.1598], ["Ga", 0.6667, 0.6667, 0.1598], ["Ga", 0.8333, 1.0, 0.1598], ["Ga", 0.6667, 0.1667, 0.1598], ["Ga", 0.8333, 0.5, 0.1598], ["Ga", 0.0, 0.8333, 0.1598], ["Ga", 1.0, 0.3333, 0.1598], ["N", 0.0, 0.5, 0.1729], ["N", 0.1667, 0.8333, 0.1729], ["N", 0.0, 0.0, 0.1729], ["N", 0.1667, 0.3333, 0.1729], ["N", 0.3333, 0.6667, 0.1729], ["N", 0.3333, 0.1667, 0.1729], ["N", 0.5, 0.5, 0.1729], ["N", 0.6667, 0.8333, 0.1729], ["N", 0.5, 0.0, 0.1729], ["N", 0.6667, 0.3333, 0.1729], ["N", 0.8333, 0.6667, 0.1729], ["N", 0.8333, 0.1667, 0.1729], ["Ga", 0.0, 0.5, 0.2131], ["Ga", 0.1667, 0.8333, 0.2131], ["Ga", 0.0, 0.0, 0.2131], ["Ga", 0.1667, 0.3333, 0.2131], ["Ga", 0.3333, 0.6667, 0.2131], ["Ga", 0.3333, 0.1667, 0.2131], ["Ga", 0.5, 0.5, 0.2131], ["Ga", 0.6667, 0.8333, 0.2131], ["Ga", 0.5, 0.0, 0.2131], ["Ga", 0.6667, 0.3333, 0.2131], ["Ga", 0.8333, 0.6667, 0.2131], ["Ga", 0.8333, 0.1667, 0.2131], ["N", 0.1667, 0.6667, 0.2262], ["N", 0.3333, 1.0, 0.2262], ["N", 0.1667, 0.1667, 0.2262], ["N", 0.3333, 0.5, 0.2262], ["N", 0.5, 0.8333, 0.2262], ["N", 0.5, 0.3333, 0.2262], ["N", 0.6667, 0.6667, 0.2262], ["N", 0.8333, 1.0, 0.2262], ["N", 0.6667, 0.1667, 0.2262], ["N", 0.8333, 0.5, 0.2262], ["N", 0.0, 0.8333, 0.2262], ["N", 1.0, 0.3333, 0.2262], ["H", 0.3333, 1.0, 0.2471], ["H", 0.1667, 0.1667, 0.2471], ["H", 0.3333, 0.5, 0.2471], ["H", 0.5, 0.8333, 0.2471], ["H", 0.6667, 0.6667, 0.2471], ["H", 0.6667, 0.1667, 0.2471], ["H", 0.8333, 0.5, 0.2471], ["H", 0.0, 0.8333, 0.2471], ["H", 1.0, 0.3333, 0.2471], ["O", 0.1647, 0.8401, 0.9627], ["O", 0.0511, 0.9764, 0.6186], ["O", 0.9923, 0.5141, 0.9641], ["O", 0.5573, 0.5063, 0.9653], ["Si", 0.7491, 0.583, 0.6763], ["Ga", 0.4454, 0.3618, 0.9113], ["Ga", 0.2398, 0.797, 0.8885], ["Ga", 0.3114, 0.7877, 0.6285], ["O", 0.2253, 0.4384, 0.8335], ["O", 0.5245, 0.2775, 0.73], ["O", 0.5077, 0.9717, 0.6658], ["Ga", 0.6999, 0.976, 0.8842], ["Si", 0.2077, 0.0686, 0.6359], ["O", 0.9934, 0.2733, 0.6614], ["O", 0.4063, 0.9488, 0.8682], ["O", 0.9916, 0.4911, 0.6119], ["Si", 0.7344, 0.6278, 0.7384], ["Ga", 0.5068, 0.3548, 0.8496], ["O", 0.4244, 0.1873, 0.9173], ["O", 0.2745, 0.5673, 0.9633], ["O", 0.8549, 0.4072, 0.9107], ["O", 0.9149, 0.5377, 0.8652], ["O", 0.7524, 0.2801, 0.8214], ["O", 0.9896, 0.0119, 0.9659], ["O", 0.5046, 0.6562, 0.8412], ["Si", 0.5614, 0.6065, 0.8131], ["O", 0.722, 0.8306, 0.6107], ["O", 0.1176, 0.1548, 0.8677], ["O", 0.0228, 0.5107, 0.8129], ["O", 0.2891, 0.7351, 0.822], ["Ga", 0.7485, 0.4603, 0.8885], ["O", 0.5931, 0.4874, 0.8237], ["O", 0.0757, 0.6719, 0.9106], ["O", 0.2626, 0.9717, 0.806], ["O", 0.3662, 0.2062, 0.833], ["O", 0.6345, 0.4969, 0.7591], ["O", 0.485, 0.8031, 0.7068], ["O", 0.3201, 0.4783, 0.6571], ["O", 0.4992, 0.9291, 0.6133], ["Si", 0.6852, 0.4982, 0.9517], ["O", 0.1903, 0.8217, 0.6116], ["O", 0.1769, 0.4268, 0.7691], ["Ga", 0.8628, 0.8229, 0.632], ["O", 0.7657, 0.5746, 0.7092], ["O", 0.2761, 0.9923, 0.6546], ["O", 0.3628, 0.3642, 0.7521], ["O", 0.9882, 0.3495, 0.8661], ["Si", 0.5633, 0.1608, 0.7217], ["O", 0.4683, 0.4486, 0.8775], ["O", 0.0824, 0.4081, 0.9247], ["O", 0.6949, 0.3642, 0.963], ["O", 0.7537, 0.6273, 0.8732], ["O", 0.9211, 0.1679, 0.609], ["Si", 0.4474, 0.8042, 0.6753], ["O", 0.1183, 0.1046, 0.9191], ["O", 0.9866, 0.8889, 0.8838], ["O", 0.6938, 0.0396, 0.7969], ["Ga", 0.0426, 0.4971, 0.8928], ["O", 0.7024, 0.2257, 0.7032], ["O", 0.5939, 0.4942, 0.6637], ["O", 0.7592, 0.223, 0.6395], ["O", 0.5959, 0.0989, 0.7492], ["O", 0.6461, 0.478, 0.9193], ["Ga", 0.3212, 0.619, 0.8467], ["O", 0.9969, 0.2339, 0.8139], ["Si", 0.3911, 0.1319, 0.8072], ["O", 0.6473, 0.7018, 0.7275], ["Si", 0.4964, 0.344, 0.7564], ["Ga", 0.1154, 0.4184, 0.8024], ["Ga", 0.597, 0.6473, 0.8747], ["O", 0.7991, 0.01, 0.6511], ["Ga", 0.0294, 0.6796, 0.9458], ["O", 0.4892, 0.0355, 0.9635], ["O", 0.1543, 0.2885, 0.9624], ["O", 0.8211, 0.4878, 0.6634], ["Ga", 0.8748, 0.7881, 0.7914], ["Si", 0.1262, 0.1287, 0.9513], ["O", 0.5319, 0.7553, 0.6555], ["Si", 0.3479, 0.511, 0.625], ["Si", 0.2226, 0.4391, 0.9421], ["O", 0.8388, 0.6434, 0.9596], ["O", 0.6684, 0.3855, 0.6124], ["O", 0.6986, 0.7406, 0.8027], ["Si", 0.5326, 0.7476, 0.7329], ["O", 0.8793, 0.0538, 0.896], ["O", 0.8486, 0.1077, 0.7566], ["O", 0.3364, 0.4259, 0.925], ["Ga", 0.1624, 0.3091, 0.6532], ["Ga", 0.9252, 0.0912, 0.7882], ["O", 0.3371, 0.9277, 0.915], ["O", 0.6457, 0.8844, 0.9622], ["Si", 0.3409, 0.4888, 0.7639], ["Ga", 0.6334, 0.9032, 0.6334], ["Ga", 0.0973, 0.6964, 0.8217], ["O", 0.206, 0.369, 0.613], ["O", 0.4591, 0.2337, 0.7815], ["Ga", 0.8956, 0.3528, 0.9425], ["O", 0.4302, 0.5491, 0.7921], ["Ga", 0.6407, 0.0264, 0.9457], ["Ga", 0.3411, 0.9159, 0.8337], ["O", 0.27, 0.1304, 0.9637], ["O", 0.1901, 0.1646, 0.6582], ["Si", 0.6827, 0.0317, 0.7628], ["O", 0.9452, 0.7226, 0.8202], ["O", 0.8583, 0.6733, 0.612], ["O", 0.4212, 0.0546, 0.7042], ["O", 0.4777, 0.4894, 0.6132], ["Ga", 0.9403, 0.7432, 0.8601], ["O", 0.5953, 0.8682, 0.7558], ["O", 0.6022, 0.2917, 0.873], ["O", 0.2383, 0.6266, 0.8793], ["Ga", 0.0841, 0.2715, 0.8496], ["Ga", 0.8559, 0.513, 0.6256], ["Si", 0.8723, 0.1712, 0.6405], ["O", 0.8387, 0.7423, 0.6652], ["Ga", 0.4925, 0.0984, 0.8935], ["Ga", 0.5244, 0.365, 0.6359], ["O", 0.345, 0.645, 0.6109], ["Ga", 0.3312, 0.0197, 0.9444], ["O", 0.8124, 0.1847, 0.9606], ["O", 0.9817, 0.9744, 0.7958], ["O", 0.2882, 0.7346, 0.6643], ["Si", 0.0171, 0.0433, 0.8908], ["Si", 0.4243, 0.0576, 0.671], ["O", 0.6901, 0.0481, 0.8508], ["O", 0.8696, 0.7257, 0.7564], ["Ga", 0.7183, 0.29, 0.6693], ["O", 0.6329, 0.0659, 0.9092], ["O", 0.3891, 0.6153, 0.7429], ["O", 0.1379, 0.7932, 0.8561], ["O", 0.3361, 0.1754, 0.6146], ["O", 0.5226, 0.2202, 0.6597], ["O", 0.5059, 0.0797, 0.8186], ["Ga", 0.8964, 0.402, 0.8406], ["O", 0.5989, 0.791, 0.8912], ["Si", 0.6679, 0.1135, 0.8237]]}, "structure_after_r2scan": {"lattice_angstrom": [[9.567, 5.524, 0.0], [-9.567, 5.524, 0.0], [0.0, 0.0, 48.761]], "sites_fractional": [["Ga", 0.0042, 0.4996, 0.5754], ["Ga", 0.1712, 0.8298, 0.5754], ["Ga", 0.0074, 0.9988, 0.5768], ["Ga", 0.1667, 0.3335, 0.5752], ["Ga", 0.3379, 0.6646, 0.5722], ["Ga", 0.3349, 0.1643, 0.5759], ["Ga", 0.5016, 0.4973, 0.5741], ["Ga", 0.6783, 0.8322, 0.5749], ["Ga", 0.5038, 0.9924, 0.577], ["Ga", 0.6662, 0.3353, 0.5756], ["Ga", 0.8388, 0.6624, 0.5749], ["Ga", 0.8432, 0.1699, 0.5755], ["N", 0.1712, 0.6648, 0.5612], ["N", 0.3409, 0.0008, 0.5629], ["N", 0.1682, 0.1657, 0.5632], ["N", 0.336, 0.4969, 0.561], ["N", 0.5092, 0.8307, 0.5617], ["N", 0.4985, 0.3299, 0.562], ["N", 0.6705, 0.6624, 0.5624], ["N", 0.8423, 0.0009, 0.5623], ["N", 0.6695, 0.1659, 0.5647], ["N", 0.8347, 0.4964, 0.5615], ["N", 0.0047, 0.8332, 0.5625], ["N", 0.0049, 0.3352, 0.5612], ["Ga", 0.1664, 0.6662, 0.5218], ["Ga", 0.3347, 0.0003, 0.5228], ["Ga", 0.1663, 0.1663, 0.5227], ["Ga", 0.3332, 0.4992, 0.5216], ["Ga", 0.5017, 0.8336, 0.522], ["Ga", 0.4996, 0.3325, 0.5221], ["Ga", 0.6672, 0.6662, 0.5222], ["Ga", 0.8352, 0.0005, 0.5224], ["Ga", 0.6669, 0.1665, 0.5233], ["Ga", 0.8337, 0.4996, 0.5221], ["Ga", 0.0007, 0.8338, 0.5225], ["Ga", 0.0009, 0.3342, 0.522], ["N", 0.0, 0.5, 0.509], ["N", 0.1667, 0.8333, 0.509], ["N", 0.0, 0.0, 0.509], ["N", 0.1667, 0.3333, 0.509], ["N", 0.3333, 0.6667, 0.509], ["N", 0.3333, 0.1667, 0.509], ["N", 0.5, 0.5, 0.509], ["N", 0.6667, 0.8333, 0.509], ["N", 0.5, 0.0, 0.509], ["N", 0.6667, 0.3333, 0.509], ["N", 0.8333, 0.6667, 0.509], ["N", 0.8333, 0.1667, 0.509], ["Ga", 0.0, 0.5, 0.4689], ["Ga", 0.1667, 0.8333, 0.4689], ["Ga", 0.0, 0.0, 0.4689], ["Ga", 0.1667, 0.3333, 0.4689], ["Ga", 0.3333, 0.6667, 0.4689], ["Ga", 0.3333, 0.1667, 0.4689], ["Ga", 0.5, 0.5, 0.4689], ["Ga", 0.6667, 0.8333, 0.4689], ["Ga", 0.5, 0.0, 0.4689], ["Ga", 0.6667, 0.3333, 0.4689], ["Ga", 0.8333, 0.6667, 0.4689], ["Ga", 0.8333, 0.1667, 0.4689], ["N", 0.1667, 0.6667, 0.4558], ["N", 0.3333, 1.0, 0.4558], ["N", 0.1667, 0.1667, 0.4558], ["N", 0.3333, 0.5, 0.4558], ["N", 0.5, 0.8333, 0.4558], ["N", 0.5, 0.3333, 0.4558], ["N", 0.6667, 0.6667, 0.4558], ["N", 0.8333, 1.0, 0.4558], ["N", 0.6667, 0.1667, 0.4558], ["N", 0.8333, 0.5, 0.4558], ["N", 0.0, 0.8333, 0.4558], ["N", 1.0, 0.3333, 0.4558], ["Ga", 0.1667, 0.6667, 0.4156], ["Ga", 0.3333, 1.0, 0.4156], ["Ga", 0.1667, 0.1667, 0.4156], ["Ga", 0.3333, 0.5, 0.4156], ["Ga", 0.5, 0.8333, 0.4156], ["Ga", 0.5, 0.3333, 0.4156], ["Ga", 0.6667, 0.6667, 0.4156], ["Ga", 0.8333, 1.0, 0.4156], ["Ga", 0.6667, 0.1667, 0.4156], ["Ga", 0.8333, 0.5, 0.4156], ["Ga", 0.0, 0.8333, 0.4156], ["Ga", 1.0, 0.3333, 0.4156], ["N", 0.0, 0.5, 0.4025], ["N", 0.1667, 0.8333, 0.4025], ["N", 0.0, 0.0, 0.4025], ["N", 0.1667, 0.3333, 0.4025], ["N", 0.3333, 0.6667, 0.4025], ["N", 0.3333, 0.1667, 0.4025], ["N", 0.5, 0.5, 0.4025], ["N", 0.6667, 0.8333, 0.4025], ["N", 0.5, 0.0, 0.4025], ["N", 0.6667, 0.3333, 0.4025], ["N", 0.8333, 0.6667, 0.4025], ["N", 0.8333, 0.1667, 0.4025], ["Ga", 0.0, 0.5, 0.3624], ["Ga", 0.1667, 0.8333, 0.3624], ["Ga", 0.0, 0.0, 0.3624], ["Ga", 0.1667, 0.3333, 0.3624], ["Ga", 0.3333, 0.6667, 0.3624], ["Ga", 0.3333, 0.1667, 0.3624], ["Ga", 0.5, 0.5, 0.3624], ["Ga", 0.6667, 0.8333, 0.3624], ["Ga", 0.5, 0.0, 0.3624], ["Ga", 0.6667, 0.3333, 0.3624], ["Ga", 0.8333, 0.6667, 0.3624], ["Ga", 0.8333, 0.1667, 0.3624], ["N", 0.1667, 0.6667, 0.3492], ["N", 0.3333, 1.0, 0.3492], ["N", 0.1667, 0.1667, 0.3492], ["N", 0.3333, 0.5, 0.3492], ["N", 0.5, 0.8333, 0.3492], ["N", 0.5, 0.3333, 0.3492], ["N", 0.6667, 0.6667, 0.3492], ["N", 0.8333, 1.0, 0.3492], ["N", 0.6667, 0.1667, 0.3492], ["N", 0.8333, 0.5, 0.3492], ["N", 0.0, 0.8333, 0.3492], ["N", 1.0, 0.3333, 0.3492], ["H", 0.3333, 1.0, 0.3283], ["H", 0.1667, 0.1667, 0.3283], ["H", 0.3333, 0.5, 0.3283], ["H", 0.5, 0.8333, 0.3283], ["H", 0.6667, 0.6667, 0.3283], ["H", 0.6667, 0.1667, 0.3283], ["H", 0.8333, 0.5, 0.3283], ["H", 0.0, 0.8333, 0.3283], ["H", 1.0, 0.3333, 0.3283], ["Ga", 0.9952, 0.5048, 0.0015], ["Ga", 0.1637, 0.8361, 0.0007], ["Ga", 0.9904, 0.9987, 0.0024], ["Ga", 0.1629, 0.3322, 0.0021], ["Ga", 0.323, 0.6559, 0.9978], ["Ga", 0.3241, 0.1668, 0.0019], ["Ga", 0.5031, 0.5038, 0.001], ["Ga", 0.6594, 0.8442, 0.997], ["Ga", 0.4922, 0.0005, 0.0003], ["Ga", 0.6635, 0.3326, 0.0], ["Ga", 0.8298, 0.6692, 0.0001], ["Ga", 0.8286, 0.1683, 0.9984], ["N", 0.165, 0.6686, 0.013], ["N", 0.3275, 0.0023, 0.0137], ["N", 0.1599, 0.1665, 0.0149], ["N", 0.3327, 0.4969, 0.0133], ["N", 0.4857, 0.8281, 0.012], ["N", 0.4952, 0.3308, 0.0131], ["N", 0.6674, 0.6787, 0.0123], ["N", 0.8262, 0.004, 0.0134], ["N", 0.6631, 0.1666, 0.013], ["N", 0.8276, 0.5022, 0.0142], ["N", 0.9952, 0.8329, 0.0134], ["N", 0.9963, 0.3356, 0.0123], ["Ga", 0.1676, 0.6673, 0.053], ["Ga", 0.333, 0.0001, 0.0536], ["Ga", 0.1661, 0.1667, 0.0542], ["Ga", 0.3339, 0.5003, 0.0533], ["Ga", 0.498, 0.832, 0.0522], ["Ga", 0.4998, 0.333, 0.0532], ["Ga", 0.6677, 0.6698, 0.0526], ["Ga", 0.8312, 0.0003, 0.0531], ["Ga", 0.6666, 0.1668, 0.0529], ["Ga", 0.8324, 0.5005, 0.0536], ["Ga", 0.9991, 0.8326, 0.0534], ["Ga", 0.9986, 0.3329, 0.053], ["N", 0.0, 0.5, 0.0664], ["N", 0.1667, 0.8333, 0.0664], ["N", 0.0, 0.0, 0.0664], ["N", 0.1667, 0.3333, 0.0664], ["N", 0.3333, 0.6667, 0.0664], ["N", 0.3333, 0.1667, 0.0664], ["N", 0.5, 0.5, 0.0664], ["N", 0.6667, 0.8333, 0.0664], ["N", 0.5, 0.0, 0.0664], ["N", 0.6667, 0.3333, 0.0664], ["N", 0.8333, 0.6667, 0.0664], ["N", 0.8333, 0.1667, 0.0664], ["Ga", 0.0, 0.5, 0.1065], ["Ga", 0.1667, 0.8333, 0.1065], ["Ga", 0.0, 0.0, 0.1065], ["Ga", 0.1667, 0.3333, 0.1065], ["Ga", 0.3333, 0.6667, 0.1065], ["Ga", 0.3333, 0.1667, 0.1065], ["Ga", 0.5, 0.5, 0.1065], ["Ga", 0.6667, 0.8333, 0.1065], ["Ga", 0.5, 0.0, 0.1065], ["Ga", 0.6667, 0.3333, 0.1065], ["Ga", 0.8333, 0.6667, 0.1065], ["Ga", 0.8333, 0.1667, 0.1065], ["N", 0.1667, 0.6667, 0.1197], ["N", 0.3333, 1.0, 0.1197], ["N", 0.1667, 0.1667, 0.1197], ["N", 0.3333, 0.5, 0.1197], ["N", 0.5, 0.8333, 0.1197], ["N", 0.5, 0.3333, 0.1197], ["N", 0.6667, 0.6667, 0.1197], ["N", 0.8333, 1.0, 0.1197], ["N", 0.6667, 0.1667, 0.1197], ["N", 0.8333, 0.5, 0.1197], ["N", 0.0, 0.8333, 0.1197], ["N", 1.0, 0.3333, 0.1197], ["Ga", 0.1667, 0.6667, 0.1598], ["Ga", 0.3333, 1.0, 0.1598], ["Ga", 0.1667, 0.1667, 0.1598], ["Ga", 0.3333, 0.5, 0.1598], ["Ga", 0.5, 0.8333, 0.1598], ["Ga", 0.5, 0.3333, 0.1598], ["Ga", 0.6667, 0.6667, 0.1598], ["Ga", 0.8333, 1.0, 0.1598], ["Ga", 0.6667, 0.1667, 0.1598], ["Ga", 0.8333, 0.5, 0.1598], ["Ga", 0.0, 0.8333, 0.1598], ["Ga", 1.0, 0.3333, 0.1598], ["N", 0.0, 0.5, 0.1729], ["N", 0.1667, 0.8333, 0.1729], ["N", 0.0, 0.0, 0.1729], ["N", 0.1667, 0.3333, 0.1729], ["N", 0.3333, 0.6667, 0.1729], ["N", 0.3333, 0.1667, 0.1729], ["N", 0.5, 0.5, 0.1729], ["N", 0.6667, 0.8333, 0.1729], ["N", 0.5, 0.0, 0.1729], ["N", 0.6667, 0.3333, 0.1729], ["N", 0.8333, 0.6667, 0.1729], ["N", 0.8333, 0.1667, 0.1729], ["Ga", 0.0, 0.5, 0.2131], ["Ga", 0.1667, 0.8333, 0.2131], ["Ga", 0.0, 0.0, 0.2131], ["Ga", 0.1667, 0.3333, 0.2131], ["Ga", 0.3333, 0.6667, 0.2131], ["Ga", 0.3333, 0.1667, 0.2131], ["Ga", 0.5, 0.5, 0.2131], ["Ga", 0.6667, 0.8333, 0.2131], ["Ga", 0.5, 0.0, 0.2131], ["Ga", 0.6667, 0.3333, 0.2131], ["Ga", 0.8333, 0.6667, 0.2131], ["Ga", 0.8333, 0.1667, 0.2131], ["N", 0.1667, 0.6667, 0.2262], ["N", 0.3333, 1.0, 0.2262], ["N", 0.1667, 0.1667, 0.2262], ["N", 0.3333, 0.5, 0.2262], ["N", 0.5, 0.8333, 0.2262], ["N", 0.5, 0.3333, 0.2262], ["N", 0.6667, 0.6667, 0.2262], ["N", 0.8333, 1.0, 0.2262], ["N", 0.6667, 0.1667, 0.2262], ["N", 0.8333, 0.5, 0.2262], ["N", 0.0, 0.8333, 0.2262], ["N", 1.0, 0.3333, 0.2262], ["H", 0.3333, 1.0, 0.2471], ["H", 0.1667, 0.1667, 0.2471], ["H", 0.3333, 0.5, 0.2471], ["H", 0.5, 0.8333, 0.2471], ["H", 0.6667, 0.6667, 0.2471], ["H", 0.6667, 0.1667, 0.2471], ["H", 0.8333, 0.5, 0.2471], ["H", 0.0, 0.8333, 0.2471], ["H", 1.0, 0.3333, 0.2471], ["O", 0.1616, 0.8464, 0.9629], ["O", 0.0448, 0.9764, 0.6175], ["O", 0.9889, 0.5211, 0.964], ["O", 0.5522, 0.5132, 0.9653], ["Si", 0.7459, 0.6027, 0.6768], ["Ga", 0.4425, 0.3724, 0.9109], ["Ga", 0.2322, 0.8095, 0.8887], ["Ga", 0.3137, 0.7949, 0.6287], ["O", 0.2108, 0.451, 0.8323], ["O", 0.5074, 0.2918, 0.731], ["O", 0.4958, 0.9879, 0.6663], ["Ga", 0.6955, 0.9914, 0.8842], ["Si", 0.1981, 0.074, 0.6352], ["O", 0.9909, 0.299, 0.6613], ["O", 0.394, 0.9648, 0.8679], ["O", 0.994, 0.4997, 0.612], ["Si", 0.7236, 0.6475, 0.7393], ["Ga", 0.504, 0.3718, 0.8493], ["O", 0.419, 0.1967, 0.9171], ["O", 0.2727, 0.5762, 0.9631], ["O", 0.8512, 0.4201, 0.9109], ["O", 0.9072, 0.55, 0.865], ["O", 0.7303, 0.292, 0.8226], ["O", 0.9895, 0.0194, 0.9656], ["O", 0.4907, 0.6688, 0.8414], ["Si", 0.5478, 0.6235, 0.8129], ["O", 0.7298, 0.8449, 0.6122], ["O", 0.1074, 0.1688, 0.867], ["O", 0.0027, 0.5194, 0.8126], ["O", 0.2705, 0.7468, 0.8218], ["Ga", 0.7442, 0.4745, 0.8885], ["O", 0.5776, 0.5017, 0.8226], ["O", 0.068, 0.6837, 0.9105], ["O", 0.2471, 0.9895, 0.806], ["O", 0.3624, 0.2185, 0.8344], ["O", 0.6145, 0.5157, 0.7589], ["O", 0.4825, 0.8281, 0.7077], ["O", 0.316, 0.4807, 0.6565], ["O", 0.5015, 0.9359, 0.6133], ["Si", 0.6801, 0.5049, 0.9518], ["O", 0.1949, 0.8313, 0.6116], ["O", 0.165, 0.4538, 0.7684], ["Ga", 0.8665, 0.8171, 0.6307], ["O", 0.7524, 0.5935, 0.71], ["O", 0.2648, 0.0018, 0.6551], ["O", 0.3421, 0.372, 0.7548], ["O", 0.9776, 0.3605, 0.8657], ["Si", 0.5434, 0.1724, 0.7233], ["O", 0.4622, 0.4615, 0.8775], ["O", 0.0804, 0.419, 0.9243], ["O", 0.6884, 0.3701, 0.9629], ["O", 0.7443, 0.6402, 0.8729], ["O", 0.8975, 0.1776, 0.6106], ["Si", 0.4456, 0.8232, 0.6759], ["O", 0.1151, 0.1202, 0.9186], ["O", 0.9763, 0.9044, 0.884], ["O", 0.687, 0.0574, 0.7974], ["Ga", 0.0354, 0.5096, 0.8922], ["O", 0.6856, 0.2365, 0.7056], ["O", 0.5928, 0.5137, 0.6631], ["O", 0.7692, 0.279, 0.641], ["O", 0.5726, 0.1083, 0.7509], ["O", 0.6422, 0.4887, 0.9194], ["Ga", 0.3073, 0.6314, 0.8456], ["O", 0.9796, 0.2477, 0.8132], ["Si", 0.3817, 0.1457, 0.8076], ["O", 0.6491, 0.7354, 0.7292], ["Si", 0.4809, 0.3593, 0.7575], ["Ga", 0.0985, 0.4312, 0.8016], ["Ga", 0.5866, 0.6599, 0.8746], ["O", 0.7737, 0.0478, 0.6549], ["Ga", 0.025, 0.6871, 0.946], ["O", 0.4873, 0.0451, 0.9636], ["O", 0.1511, 0.2969, 0.9623], ["O", 0.8164, 0.5054, 0.6656], ["Ga", 0.8629, 0.8042, 0.7922], ["Si", 0.1245, 0.1384, 0.9509], ["O", 0.5334, 0.7745, 0.6572], ["Si", 0.3384, 0.5109, 0.6244], ["Si", 0.2192, 0.4479, 0.942], ["O", 0.8344, 0.6492, 0.9599], ["O", 0.6588, 0.3929, 0.6115], ["O", 0.6866, 0.7584, 0.8033], ["Si", 0.5216, 0.7641, 0.7336], ["O", 0.8742, 0.0727, 0.8967], ["O", 0.8227, 0.1076, 0.7554], ["O", 0.3335, 0.4347, 0.9251], ["Ga", 0.1526, 0.3154, 0.6538], ["Ga", 0.8972, 0.0993, 0.7884], ["O", 0.3336, 0.9332, 0.9157], ["O", 0.6456, 0.8986, 0.9627], ["Si", 0.3274, 0.5051, 0.7639], ["Ga", 0.6384, 0.9162, 0.6342], ["Ga", 0.0782, 0.7025, 0.8225], ["O", 0.1966, 0.3716, 0.6124], ["O", 0.453, 0.2521, 0.7828], ["Ga", 0.896, 0.3616, 0.9417], ["O", 0.4181, 0.5741, 0.7916], ["Ga", 0.638, 0.0375, 0.9453], ["Ga", 0.3169, 0.9271, 0.8341], ["O", 0.2676, 0.1388, 0.9634], ["O", 0.169, 0.1648, 0.6568], ["Si", 0.6596, 0.039, 0.7634], ["O", 0.9336, 0.7395, 0.8209], ["O", 0.8558, 0.6655, 0.6126], ["O", 0.4048, 0.0689, 0.705], ["O", 0.4694, 0.4912, 0.6128], ["Ga", 0.9297, 0.7596, 0.8604], ["O", 0.5624, 0.8737, 0.7586], ["O", 0.597, 0.307, 0.8733], ["O", 0.2282, 0.639, 0.8786], ["Ga", 0.0717, 0.283, 0.8484], ["Ga", 0.8454, 0.493, 0.6274], ["Si", 0.8617, 0.2005, 0.6417], ["O", 0.8376, 0.7613, 0.6657], ["Ga", 0.4882, 0.1119, 0.8929], ["Ga", 0.5235, 0.3813, 0.6362], ["O", 0.3427, 0.6493, 0.611], ["Ga", 0.3307, 0.0303, 0.9442], ["O", 0.8117, 0.1944, 0.9602], ["O", 0.9639, 0.9908, 0.7964], ["O", 0.2866, 0.7435, 0.6645], ["Si", 0.0106, 0.0603, 0.8907], ["Si", 0.4115, 0.0709, 0.6717], ["O", 0.6801, 0.0619, 0.8511], ["O", 0.8589, 0.736, 0.7579], ["Ga", 0.7052, 0.31, 0.6729], ["O", 0.6275, 0.0793, 0.9092], ["O", 0.3811, 0.6201, 0.7401], ["O", 0.127, 0.8072, 0.8565], ["O", 0.3253, 0.1772, 0.614], ["O", 0.5115, 0.2353, 0.6607], ["O", 0.4897, 0.0832, 0.8177], ["Ga", 0.8815, 0.4092, 0.8408], ["O", 0.5954, 0.8067, 0.8911], ["Si", 0.6522, 0.125, 0.8242]]}, "definitions": "The barrier for holes is the channel's valence edge less the insulator's, and that for electrons is the insulator's conduction edge less the channel's. By our own rule, the glass's valence edge passes over one filled level for every 20 anions, which in oxides usually puts it 0.2 to 0.7 eV under the highest, and with nitrogen can put it further. Its conduction edge passes over up to as many empty levels that are spread over fewer than ten atoms.", "run_times": ["r²SCAN and HSE06 on the channel's crystal (4 atoms): 11 s on 16 vCPUs (Intel Xeon).", "melt, quench and vibrations of the glass with PET-MAD, 6 runs (116 atoms): 2,761 to 3,453 s each on 4 vCPUs (AMD EPYC).", "r²SCAN relaxation of the glass in the DFT code, 6 runs (116 atoms): 217 to 787 s each on 16 vCPUs (AMD EPYC, Intel Xeon).", "levels of the glass in the DFT code, once with HSE06 and twice with dielectric-dependent PBE0, 6 runs (116 atoms): 516 to 884 s each on 16 vCPUs (AMD EPYC, Intel Xeon).", "melt and quench of the insulator on the channel with PET-MAD, 10 runs (304 atoms): 851 to 1,774 s each on 16 vCPUs (AMD EPYC, Intel Xeon).", "r²SCAN relaxation of the stack in the DFT code, 10 runs (394 atoms): 406 to 622 s each on 16 vCPUs (AMD EPYC, Intel Xeon)."]}